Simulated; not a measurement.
{"formula": "Na2ZnBr4", "space_group": "Pnma", "property": "phonon spectrum", "method": {"name": "harmonic phonons by finite displacements in r²SCAN+rVV10", "program": "The DFT code for the forces and phonopy 4.13 for the interpolation, with our own scripts for the force constants and sums", "known_error": "In our tests of r²SCAN on insulators without moments, the highest optical frequency at Γ, without any longitudinal shift, was typically 1.3% from the measured one (91 crystals) and the entropy at 298 K 1.2% (62), with nine in ten within about 6 and 4%, but one soft polar mode was 30% too low."}, "notes": ["The force constants are from frozen waves at 8 distinct wavevectors, on a superlattice that is at least 13 Å across.", "The LO–TO splitting is from Born charges and ε∞ found by perturbation theory with r²SCAN.", "The optical frequencies at Γ are without the shift of the longitudinal modes.", "The sums over the modes are given whether or not the crystal survives to each temperature, and leave out anharmonicity and thermal expansion.", "An instability between the calculated wavevectors could be missed, as could a weak one to a uniform strain.", "The Debye temperature is that of a Debye spectrum with the same mean frequency, and can lie far from the usual one, which rests on the sound waves.", "The dispersion's lines are in the reciprocal axes of the conventional cell, and run from Γ up to the wave that doubles the primitive cell. A point with * is interpolated, which is least sure for the lowest branches, and can make a real mode imaginary. At ζ = 0 the longitudinal modes have their shift for that direction.", "Wavevectors q are in the reciprocal axes of the conventional cell.", "The remaining notes are on the crystal's structure and ground state.", "The gap of a halide in r²SCAN+rVV10 is typically 25 to 35% too narrow, by our tests."], "caution": "The crystal's structure or ground state is in some doubt; see the notes after the results.", "structure": {"cell": {"a": 14.264, "b": 8.386, "c": 6.713}, "sites": [["Na", "4a", 0, 0, 0], ["Na", "4c", 0.2323, 0.25, 0.4897], ["Zn", "4c", 0.4101, 0.25, 0.9033], ["Br", "4c", 0.0671, 0.25, 0.7378], ["Br", "4c", 0.4094, 0.25, 0.258], ["Br", "8d", 0.1671, 0.5216, 0.254]], "relaxed_in": "r²SCAN+rVV10", "starting_structure": "a measured one from the Crystallography Open Database"}, "values": {"has_imaginary_modes": false, "highest_frequency_cm-1": 249, "optical_frequencies_at_gamma_cm-1": [25, 32, 33, 33, 36, 39, 44, 45, 45, 48, 52, 53, 53, 55, 57, 61, 62, 64, 67, 67, 67, 68, 70, 70, 73, 75, 76, 77, 78, 80, 85, 86, 88, 88, 89, 96, 100, 101, 104, 106, 116, 141, 141, 142, 145, 148, 148, 150, 151, 152, 152, 152, 153, 154, 155, 156, 158, 160, 162, 164, 170, 175, 177, 177, 178, 182, 190, 191, 197, 197, 199, 199, 200, 206, 212, 213, 227, 228, 230, 230, 234], "highest_longitudinal_frequency_at_gamma_cm-1": 249, "frequencies_at_zone_boundary_cm-1": {"q = (1/2, 0, 0)": [15, 15, 18, 18, 28, 28, 34, 34, 42, 42, 43, 43, 52, 52, 52, 52, 58, 58, 61, 61, 64, 64, 65, 65, 69, 69, 72, 72, 76, 76, 78, 78, 83, 83, 85, 85, 95, 95, 98, 98, 99, 99, 112, 112, 141, 141, 144, 144, 148, 148, 150, 150, 151, 151, 154, 154, 156, 156, 160, 160, 162, 162, 168, 168, 177, 177, 180, 180, 186, 186, 198, 198, 198, 198, 199, 199, 209, 209, 228, 228, 230, 230, 232, 232], "q = (0, 0, 1/2)": [25, 25, 32, 32, 35, 35, 37, 37, 37, 37, 39, 39, 47, 47, 50, 50, 58, 58, 59, 59, 68, 68, 69, 69, 70, 70, 72, 72, 83, 83, 84, 84, 86, 86, 86, 86, 88, 88, 94, 94, 94, 94, 102, 102, 139, 139, 148, 148, 148, 148, 150, 150, 150, 150, 154, 154, 155, 155, 158, 158, 160, 160, 170, 170, 177, 177, 179, 179, 187, 187, 190, 190, 200, 200, 202, 202, 207, 207, 215, 215, 237, 237, 245, 245], "q = (1/2, 0, 1/2)": [25, 25, 32, 32, 32, 32, 39, 39, 40, 40, 41, 41, 44, 44, 52, 52, 59, 59, 59, 59, 68, 68, 69, 69, 70, 70, 70, 70, 83, 83, 85, 85, 86, 86, 87, 87, 92, 92, 94, 94, 94, 94, 99, 99, 139, 139, 147, 147, 147, 147, 151, 151, 151, 151, 152, 152, 154, 154, 157, 157, 163, 163, 167, 167, 177, 177, 182, 182, 186, 186, 189, 189, 200, 200, 203, 203, 207, 207, 215, 215, 238, 238, 243, 243], "q = (1/2, 1/2, 0)": [26, 26, 26, 26, 33, 33, 33, 33, 44, 44, 44, 44, 48, 48, 48, 48, 60, 60, 60, 60, 67, 67, 67, 67, 77, 77, 77, 77, 80, 80, 80, 80, 83, 83, 83, 83, 92, 92, 92, 92, 104, 104, 104, 104, 144, 144, 144, 144, 150, 150, 150, 150, 151, 151, 151, 151, 155, 155, 155, 155, 162, 162, 162, 162, 179, 179, 179, 179, 190, 190, 190, 190, 202, 202, 202, 202, 220, 220, 220, 220, 229, 229, 229, 229], "q = (0, 1/2, 0)": [26, 26, 28, 28, 33, 33, 36, 36, 39, 39, 43, 43, 49, 49, 52, 52, 59, 59, 61, 61, 66, 66, 67, 67, 72, 72, 78, 78, 79, 79, 82, 82, 83, 83, 85, 85, 87, 87, 97, 97, 101, 101, 104, 104, 143, 143, 145, 145, 149, 149, 149, 149, 151, 151, 152, 152, 154, 154, 155, 155, 161, 161, 165, 165, 177, 177, 180, 180, 190, 190, 192, 192, 202, 202, 203, 203, 220, 220, 220, 220, 229, 229, 230, 230], "q = (1/2, 1/2, 1/2)": [32, 32, 32, 32, 40, 40, 40, 40, 43, 43, 43, 43, 49, 49, 49, 49, 56, 56, 56, 56, 59, 59, 59, 59, 78, 78, 78, 78, 81, 81, 81, 81, 87, 87, 87, 87, 93, 93, 93, 93, 100, 100, 100, 100, 144, 144, 144, 144, 148, 148, 148, 148, 152, 152, 152, 152, 154, 154, 154, 154, 164, 164, 164, 164, 180, 180, 180, 180, 184, 184, 184, 184, 206, 206, 206, 206, 210, 210, 210, 210, 238, 238, 238, 238], "q = (0, 1/2, 1/2)": [34, 34, 35, 35, 37, 37, 39, 39, 42, 42, 43, 43, 49, 49, 49, 49, 52, 52, 55, 55, 62, 62, 64, 64, 74, 74, 77, 77, 81, 81, 84, 84, 87, 87, 87, 87, 91, 91, 94, 94, 100, 100, 101, 101, 143, 143, 145, 145, 147, 147, 149, 149, 153, 153, 153, 153, 154, 154, 154, 154, 160, 160, 168, 168, 178, 178, 182, 182, 183, 183, 186, 186, 203, 203, 209, 209, 209, 209, 212, 212, 237, 237, 239, 239]}, "dispersion_cm-1": {"(ζ, 0, 0)": {"ζ = 0": [0, 0, 0, 25, 32, 33, 33, 37, 39, 44, 45, 45, 48, 52, 53, 53, 55, 57, 61, 62, 64, 67, 67, 67, 68, 70, 70, 73, 75, 76, 77, 78, 80, 85, 86, 88, 89, 89, 96, 100, 101, 105, 106, 116, 141, 141, 143, 145, 148, 148, 150, 151, 152, 152, 152, 154, 155, 156, 157, 160, 162, 164, 167, 175, 176, 177, 177, 181, 182, 190, 197, 197, 198, 199, 199, 200, 206, 212, 227, 228, 230, 230, 230, 234], "ζ = 1/4*": [8, 9, 15, 22, 27, 32, 36, 37, 39, 42, 44, 46, 47, 53, 53, 54, 55, 59, 61, 62, 63, 65, 66, 67, 68, 69, 71, 74, 74, 76, 79, 79, 80, 84, 84, 86, 91, 93, 97, 99, 101, 101, 109, 115, 141, 141, 143, 144, 148, 148, 150, 151, 151, 151, 153, 155, 155, 156, 158, 160, 161, 166, 166, 172, 177, 177, 178, 182, 183, 189, 197, 197, 198, 198, 199, 200, 207, 211, 227, 228, 229, 230, 231, 234], "ζ = 1/2": [15, 15, 18, 18, 28, 28, 34, 34, 42, 42, 43, 43, 52, 52, 52, 52, 58, 58, 61, 61, 64, 64, 65, 65, 69, 69, 72, 72, 76, 76, 78, 78, 83, 83, 85, 85, 95, 95, 98, 98, 99, 99, 112, 112, 141, 141, 144, 144, 148, 148, 150, 150, 151, 151, 154, 154, 156, 156, 160, 160, 162, 162, 168, 168, 177, 177, 180, 180, 186, 186, 198, 198, 198, 198, 199, 199, 209, 209, 228, 228, 230, 230, 232, 232]}, "(0, ζ, 0)": {"ζ = 0": [0, 0, 0, 25, 32, 33, 33, 37, 39, 44, 45, 45, 48, 52, 53, 53, 55, 57, 61, 62, 64, 67, 67, 67, 68, 70, 70, 73, 75, 76, 77, 78, 81, 85, 86, 88, 88, 89, 96, 100, 101, 104, 106, 116, 141, 141, 142, 145, 148, 150, 150, 151, 152, 152, 153, 154, 155, 157, 157, 158, 160, 162, 164, 170, 175, 177, 178, 182, 190, 190, 191, 197, 197, 199, 199, 206, 212, 213, 227, 227, 228, 230, 230, 234], "ζ = 1/4*": [14, 15, 25, 27, 33, 33, 33, 36, 40, 43, 44, 45, 48, 48, 52, 56, 56, 58, 59, 60, 64, 66, 67, 70, 70, 72, 74, 75, 76, 76, 80, 81, 82, 82, 87, 87, 87, 91, 95, 96, 102, 103, 104, 112, 142, 142, 143, 144, 148, 149, 149, 150, 151, 152, 152, 154, 155, 156, 156, 156, 160, 162, 163, 168, 176, 177, 178, 181, 190, 190, 191, 194, 199, 201, 202, 205, 214, 215, 224, 225, 228, 229, 229, 233], "ζ = 1/2": [26, 26, 28, 28, 33, 33, 36, 36, 39, 39, 43, 43, 49, 49, 52, 52, 59, 59, 61, 61, 66, 66, 67, 67, 72, 72, 78, 78, 79, 79, 82, 82, 83, 83, 85, 85, 87, 87, 97, 97, 101, 101, 104, 104, 143, 143, 145, 145, 149, 149, 149, 149, 151, 151, 152, 152, 154, 154, 155, 155, 161, 161, 165, 165, 177, 177, 180, 180, 190, 190, 192, 192, 202, 202, 203, 203, 220, 220, 220, 220, 229, 229, 230, 230]}, "(0, 0, ζ)": {"ζ = 0": [0, 0, 0, 25, 32, 33, 33, 37, 39, 44, 45, 45, 48, 52, 53, 53, 55, 57, 61, 62, 64, 67, 67, 67, 68, 70, 70, 73, 75, 76, 77, 78, 80, 85, 86, 88, 88, 89, 96, 100, 101, 104, 106, 116, 141, 141, 142, 148, 148, 150, 151, 152, 152, 152, 153, 154, 155, 156, 158, 159, 160, 162, 164, 170, 175, 177, 177, 178, 190, 191, 195, 197, 197, 199, 200, 203, 206, 212, 213, 227, 228, 230, 234, 249], "ζ = 1/4*": [19, 19, 25, 32, 33, 33, 35, 36, 39, 41, 41, 45, 47, 51, 52, 53, 54, 57, 58, 59, 62, 63, 67, 70, 71, 71, 76, 77, 77, 80, 80, 81, 82, 83, 85, 86, 89, 92, 94, 96, 97, 101, 105, 110, 140, 140, 145, 148, 148, 149, 150, 151, 151, 153, 153, 154, 155, 155, 158, 158, 160, 160, 167, 170, 177, 177, 177, 179, 187, 190, 191, 196, 198, 201, 201, 203, 204, 211, 213, 222, 233, 234, 239, 248], "ζ = 1/2": [25, 25, 32, 32, 35, 35, 37, 37, 37, 37, 39, 39, 47, 47, 50, 50, 58, 58, 59, 59, 68, 68, 69, 69, 70, 70, 72, 72, 83, 83, 84, 84, 86, 86, 86, 86, 88, 88, 94, 94, 94, 94, 102, 102, 139, 139, 148, 148, 148, 148, 150, 150, 150, 150, 154, 154, 155, 155, 158, 158, 160, 160, 170, 170, 177, 177, 179, 179, 187, 187, 190, 190, 200, 200, 202, 202, 207, 207, 215, 215, 237, 237, 245, 245]}}, "density_of_states": {"bin_width_cm-1": 20, "percent_of_modes": [1, 10, 13, 13, 13, 3, 0, 19, 7, 7, 8, 5, 1]}, "mean_frequency_cm-1": 119, "mean_frequency_by_element_cm-1": {"Na": 147, "Zn": 150, "Br": 97}, "debye_temperature_of_the_mean_frequency_K": 228, "widest_gap_cm-1": 23, "branch_groups": [{"branches": 44, "range_cm-1": [0, 116], "kinetic_energy_percent": {"Br": 80, "Zn": 11}}, {"branches": 40, "range_cm-1": [139, 249], "kinetic_energy_percent": {"Na": 51, "Br": 32, "Zn": 18}}], "zero_point_energy_meV_per_atom": 22.1, "vibrational_free_energy_meV_per_atom": {"50 K": 20, "100 K": 13, "200 K": -15, "298 K": -55, "600 K": -221, "1000 K": -501}, "vibrational_entropy_J_per_K_mol_atoms": {"50 K": 8.4, "100 K": 19.3, "200 K": 34.1, "298 K": 43.6, "600 K": 60.7, "1000 K": 73.4}, "isochoric_heat_capacity_J_per_K_mol_atoms": {"50 K": 11.8, "100 K": 19.1, "200 K": 23.2, "298 K": 24.1, "600 K": 24.7, "1000 K": 24.9}, "isochoric_specific_heat_at_298_K_J_per_g_K": 0.391, "mean_on_site_force_constant_N_per_m": {"Na": 32, "Zn": 110, "Br": 60}, "rms_displacement_along_one_axis_at_298_K_Å": {"Na": 0.187, "Zn": 0.162, "Br": 0.171}, "rms_displacement_along_one_axis_at_0_K_Å": {"Na": 0.078, "Zn": 0.054, "Br": 0.056}, "rms_displacement_by_axis_at_298_K_Å": {"Na": {"a": 0.194, "b": 0.188, "c": 0.179}, "Zn": {"a": 0.172, "b": 0.174, "c": 0.138}, "Br": {"a": 0.177, "b": 0.178, "c": 0.158}}}, "ground_state": {"method": "r²SCAN+rVV10", "program": "dft", "energy_above_hull_meV_per_atom": 0, "magnetic_order": "none"}, "notes_on_the_results": {"notes": ["The zone's boundary is listed only where a wave doubles the cell. The softest mode there has 74% of its kinetic energy on Br, 15% on Zn and 10% on Na, and moves the atoms mostly along b.", "The remaining notes are on the crystal's structure and ground state.", "Learned potentials relaxed some other structures of this formula and put them higher, and DFT didn't calculate them, so one may still be lower."]}, "run_times": {"this_property": ["r²SCAN+rVV10 single point, 115 runs: from 12 s (28 atoms, 32 k-points) to 48 s (56 atoms, 16 k-points) on 16 vCPUs (AMD EPYC), summing to 54 min.", "r²SCAN DFPT permittivity and Born charges with their ground state (28 atoms, 12 k-points, further k-points of its own for the field's response): 1.9 min on 4 vCPUs (Intel Xeon 6975P-C).", "phonopy, phonon spectrum and thermal properties from given force constants (28 atoms): 6 s on 4 vCPUs (AMD EPYC).", "phonopy, phonon density of states from given force constants (28 atoms): 3 s on 4 vCPUs (AMD EPYC).", "phonopy, phonon dispersion from given force constants (28 atoms): 2 s on 4 vCPUs (AMD EPYC).", "Together these used 14 vCPU-hours."]}}